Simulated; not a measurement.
{"formula": "BaCaMgSbAs", "space_group": "Cmc2_1", "property": "lattice thermal conductivity", "of": {"temperature_K": 600}, "method": {"name": "the phonons' Boltzmann equation with three-phonon, four-phonon and isotope scattering, and wave-like tunnelling between branches, on forces from r²SCAN+rVV10", "program": "The DFT code, phono3py 4.13 and FourPhonon 1.3, with our own scripts for the force constants", "known_error": "In our test of r²SCAN near 300 K on 44 crystals that are bonded in three dimensions, it lay typically 13% above single crystals' measured values and 50% above polycrystals', and one in ten was off by a factor of 2."}, "notes": ["Sb and As are ordered here on sites with like surroundings, over which a real sample may mix them at random. The conductivity is the ordered model's. Scattering by disorder is left out, so the disordered alloy's may be several times lower, above all where it mixes unlike masses.", "The conductivity is a mean over directions, for the perfect lattice as it is at 0 K, whether or not that survives to this temperature.", "The force constants were fitted to the forces in 142 randomly displaced supercells, with Born charges found by perturbation theory with r²SCAN.", "The strongest bonds set the cubic forces' share, which says little of a loosely held atom.", "The carriers' medians are weighted by the heat that each mode carries, and that of the free path needn't be the product of the other two. These medians follow whichever modes still carry the heat, so more scattering can raise them.", "Branches are counted from the lowest at each wavevector.", "The phonons' mesh has 990 wavevectors, and a listed mode's share of the heat is that of all its equivalent wavevectors together. The modes nearest Γ also stand for the longer waves that the mesh misses, so their shares, and those of the lowest frequencies, depend on the mesh.", "Tunnelling between branches is in the conductivity, and is left out of the shares of the heat and of the medians.", "Wavevectors q are in the reciprocal axes of the conventional cell. After ≡ comes the shortest equivalent one.", "The values leave out spin–orbit coupling.", "The remaining notes are on the crystal's structure and ground state.", "Without spin–orbit coupling, a narrow gap in r²SCAN+rVV10 of a compound of Sb, Te, Hg or Tl can be too wide as well as too narrow."], "structure": {"cell": {"a": 4.596, "b": 18.399, "c": 7.204}, "sites": [["Ba", "4a", 0, 0.1913, 0], ["Ca", "4a", 0, 0.0203, 0.2775], ["Mg", "4a", 0, 0.4113, 0.117], ["Sb", "4a", 0, 0.1648, 0.511], ["As", "4a", 0, 0.4478, 0.4893]], "relaxed_in": "r²SCAN+rVV10", "starting_structure": "a calculated one from the Open Quantum Materials Database"}, "values": {"conductivity_W_per_m_K": 1.1, "conductivity_by_axis_W_per_m_K": {"a": 1.2, "b": 0.86, "c": 1.2}, "isotopically_pure_conductivity_W_per_m_K": 1.1, "conductivity_in_100_nm_grains_W_per_m_K": 0.87, "conductivity_by_axis_within_one_100_nm_grain_W_per_m_K": {"a": 1.0, "b": 0.65, "c": 0.95}, "frequency_below_which_heat_is_carried_in_100_nm_grains_cm-1": {"50%": 46, "90%": 115}, "percent_of_heat_by_the_lowest_three_branches_in_100_nm_grains": 68, "lattice_thermal_diffusivity_mm2_per_s": 0.8, "isochoric_heat_capacity_MJ_per_m3_K": 1.34, "heat_carriers": {"median_free_path_nm": 14, "median_speed_km_per_s": 2.1, "median_lifetime_ps": 6.0, "percent_of_heat_capacity_that_carries_half_the_heat": 0.95}, "frequency_below_which_heat_is_carried_cm-1": {"50%": 40, "90%": 101}, "percent_of_heat_by_frequency_cm-1": {"0 to 20": 18, "20 to 40": 33, "40 to 60": 23, "60 to 80": 11, "80 to 100": 5, "100 to 120": 3, "120 to 140": 2, "over 140": 5}, "percent_of_heat_by_branch": {"1": 27, "2": 22, "3": 25, "4": 4, "5": 3, "6": 3, "7 to 30": 17}, "modes_that_carry_the_most_heat": [{"branch": 3, "at": "q = (0, 1/3, 1/11)", "equivalent_wavevectors": 4, "frequency_cm-1": 30, "speed_km_per_s": 3.9, "lifetime_ps": 18, "percent_of_heat": 2.8}, {"branch": 1, "at": "q = (0, 0, 1/11)", "equivalent_wavevectors": 2, "frequency_cm-1": 10, "speed_km_per_s": 2.4, "lifetime_ps": 110, "percent_of_heat": 2.5}, {"branch": 1, "at": "q = (0, 1/3, 0)", "equivalent_wavevectors": 2, "frequency_cm-1": 14, "speed_km_per_s": 2.3, "lifetime_ps": 70, "percent_of_heat": 2.5}, {"branch": 3, "at": "q = (1/15, 0, 0)", "equivalent_wavevectors": 2, "frequency_cm-1": 21, "speed_km_per_s": 4.3, "lifetime_ps": 24, "percent_of_heat": 2.3}, {"branch": 1, "at": "q = (1/15, 1/3, 1/11)", "equivalent_wavevectors": 8, "frequency_cm-1": 20, "speed_km_per_s": 2.2, "lifetime_ps": 22, "percent_of_heat": 1.9}, {"branch": 3, "at": "q = (1/15, 0, 1/11)", "equivalent_wavevectors": 4, "frequency_cm-1": 26, "speed_km_per_s": 3.9, "lifetime_ps": 14, "percent_of_heat": 1.9}, {"branch": 3, "at": "q = (0, 1/3, 0)", "equivalent_wavevectors": 2, "frequency_cm-1": 25, "speed_km_per_s": 4.1, "lifetime_ps": 15, "percent_of_heat": 1.8}, {"branch": 3, "at": "q = (1/15, 1/3, 1/11)", "equivalent_wavevectors": 8, "frequency_cm-1": 37, "speed_km_per_s": 3.9, "lifetime_ps": 6.0, "percent_of_heat": 1.6}], "heat_capacity_weighted_anharmonic_linewidth_percent_of_frequency": 3.4, "cubic_forces_at_classical_thermal_displacements_percent_of_harmonic": 26, "four_phonon_percent_of_heat_carrying_phonons_scattering": 11, "tunnelling_percent_of_conductivity": 11}, "ground_state": {"method": "r²SCAN+rVV10", "program": "dft", "energy_above_hull_meV_per_atom": 8, "magnetic_order": "none"}, "notes_on_the_results": {"notes": ["The conductivity would be 13% higher without four-phonon scattering, and 1% lower in the relaxation-time approximation.", "Our own correction for the longest sound waves, which phono3py's mesh samples poorly, gives 11% of the conductivity.", "The grains' walls are taken to scatter every phonon. The conductivity in grains includes 0.12 W/(m K) of tunnelling, which was calculated again with the walls' scattering added to the modes' widths. The values by axis within one grain include tunnelling.", "Tunnelling isn't calculated again for the mean values without four-phonon scattering and with one isotope of each element, but is held at 0.12 W/(m K).", "By the fitted force constants, the lowest optical mode at Γ is 57 cm⁻¹, moving the atoms mostly along a, with 86% of its kinetic energy on Ba and 12% on Sb; and the lowest mode of the waves that double the cell, at the zone-boundary point q = (1, 0, 0) ≡ (0, 1, 0), is 35 cm⁻¹, moving the atoms mostly along c, with 33% of its kinetic energy on Sb, 27% on As, 18% on Ba and 14% on Ca. Under 40 cm⁻¹ the fit can be off by tens of cm⁻¹, and can hide a weak instability. A mode can be low because its atoms are heavy, so these shares needn't show which atom is held most loosely.", "A separate calculation of its harmonic spectrum, by frozen waves, found no imaginary mode at its own wavevectors."]}, "run_times": {"this_property": ["Drawing of randomly displaced supercells: 1 s on 4 vCPUs (AMD EPYC).", "r²SCAN+rVV10 single point, 146 runs: from 7 s (40 atoms, 4 k-points) to 42 s (50 atoms, 4 k-points) on 16 vCPUs, summing to 33 min.", "r²SCAN DFPT permittivity and Born charges with their ground state (10 atoms, 120 k-points, 360-point k-mesh for the density and further k-points of its own for the field's response): 75 s on 16 vCPUs (AMD EPYC).", "phono3py and FourPhonon, phonon Boltzmann transport with three-phonon scattering and randomly sampled four-phonon processes, after a fit of force constants to given forces (10 atoms, 990 three-phonon q-points): 4.3 min on 16 vCPUs (AMD EPYC).", "Together these used 10 vCPU-hours."]}}